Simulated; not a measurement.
{"formula": "FrRbNaSb", "space_group": "P-3m1", "property": "refractive index and optical absorption", "method": {"name": "r²SCAN+rVV10 by independent particles, moved to HSE06's gap, without excitons, local fields, phonons or spin–orbit coupling", "program": "dft", "known_error": "In our tests on 54 crystals with direct gaps over 1.2 eV, it missed the refractive index measured below the gap by 3% on average, while Abbe numbers were about a quarter too high, and absorption near the edge was often only half the measured."}, "notes": ["If p, d or f levels of Sb form a band edge, spin–orbit coupling mixes them, which can brighten a weak or forbidden transition, though not one that parity forbids, and can shrink the spread between polarisations.", "The remaining notes are on the crystal's structure and ground state.", "Nearly all the compounds of Fr from which the hull is built are copies of like elements' compounds, so a missing competing phase is likelier than usual.", "Without spin–orbit coupling, a narrow gap in r²SCAN+rVV10 of a compound of Sb, Te, Hg or Tl can be too wide as well as too narrow.", "With spin–orbit coupling a gap in r²SCAN+rVV10 is usually too narrow, so it needn't be nearer the real one than the gap without."], "caution": "Some of these results are doubtful; see the notes after them.", "structure": {"cell": {"a": 5.72, "c": 12.375}, "sites": [["Fr", "2d", "1/3", "2/3", 0.0953], ["Rb", "2d", "1/3", "2/3", 0.4192], ["Na", "2c", 0, 0, 0.2717], ["Sb", "2d", "1/3", "2/3", 0.732]], "relaxed_in": "r²SCAN+rVV10", "starting_structure": "a guess, made by putting other elements into another crystal's structure, with its cell estimated from like compounds, by learned potentials and a fit to DFT's volumes"}, "values": {"refractive_index_at_long_wavelengths": 2.66, "electronic_permittivity": 7.06, "refractive_index_at_589_nm": 2.71, "refractive_index_at_589_nm_by_polarisation": {"across c": 2.61, "along c": 2.92}, "birefringence_at_long_wavelengths": 0.094, "birefringence_at_589_nm": 0.304, "abbe_number": null, "onset_of_direct_absorption_at_1_per_μm_eV": 1.02, "onset_above_band_gap_eV": 0.23, "onset_of_direct_absorption_at_10_per_μm_eV": 1.85, "direct_absorption_at_589_nm_per_μm": 25, "efficiency_of_an_ideal_solar_cell_0.5_μm_thick_by_direct_absorption_percent": 21.6}, "ground_state": {"method": "r²SCAN+rVV10", "program": "dft", "energy_above_hull_meV_per_atom": 4, "magnetic_order": "none"}, "notes_on_the_results": {"notes": ["Every transition is moved up by 0.18 eV, which makes the least direct gap 0.78 eV, as in HSE06. That is also its band gap.", "The transition across r²SCAN+rVV10's least direct gap, at Γ, is forbidden or nearly so: its Kane energy 2|p|²/m is under 0.01 eV. The first transition at that point whose mean Kane energy is 1 eV or more lies 0.20 eV higher.", "Some polarisation reaches 1 per μm at 1.00 eV, and at 1.21 eV all of them do, a spread of 0.21 eV. By axis, it is first reached at 1.00 eV across c and 1.21 eV along c.", "Up to 8 eV, the mean ε₂, smoothed by 0.1 eV, has peaks of 7.8 at 2.1 eV, 8.9 at 3.1 eV, 8.1 at 3.9 eV and 1.9 at 6.9 eV.", "Light of 589 nm lies above the direct gap, so the index there is the real part of a complex one, which we haven't tested and which can change fast with the wavelength. The mean index doesn't rise from 656 nm to 486, where it is 3.54 and 2.26, so it has no Abbe number.", "Sunlight (AM1.5G) offers 55.4 mA/cm² above the band gap of 0.78 eV, of which a film 500 nm thick on a mirror, with no reflection at its front, absorbs 47.1. With only the radiative loss of a perfect absorber with that gap, a film's efficiency would be 21.6%.", "Spin–orbit coupling, which is left out, narrows the least direct gap by 0.18 eV, and may move the onsets by as much.", "The onsets share the error of HSE06's gap. In our tests on 27 semiconductors to which it gave under 1 eV, HSE06 missed the measured gap by 0.2 eV on average."]}, "run_times": {"this_property": ["HSE06 single point with band energies (8 atoms, 75 k-points, bands at 6 k-points): 59 s on 32 vCPUs (Intel Xeon).", "r²SCAN+rVV10 single point with independent-particle optics, 2 runs (8 atoms, 108 k-points): 39 s (1 k-point for the optics, 16 empty bands) and 17 min (58 empty bands, k·p interpolation between the k-points) on 4 vCPUs (Intel Xeon).", "Together these used 1.7 vCPU-hours."]}}